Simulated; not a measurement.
{"formula": "Y5Ga2Bi", "space_group": "I4/mcm", "property": "electric field gradients and quadrupole couplings", "method": {"name": "r²SCAN", "program": "dft", "known_error": "In our tests on 74 crystals, 83 quadrupole couplings of various elements lay typically 10% from the measured ones, and within 25% four times in five, though small ones can be far off."}, "notes": ["The gradients are for atoms at rest. Vzz is the tensor's principal value of largest size. A coupling is the size of eQVzz/h, for the isotope's tabulated quadrupole moment Q (Stone, IAEA, INDC(NDS)-0833, 2021, and for Bi arXiv:2503.19488). A site's number counts its element's sites in the structure's order. The gradients are calculated with harder PAW data than usual, which can change the gradients at elements other than Bi by about a tenth.", "Spin–orbit coupling is left out, which can move the gradients at and beside Bi. In our tests it moved some heavy elements' by next to nothing, and Bi's in Bi₂Se₃ by over half."], "caution": "Some of these results are doubtful; see the notes after them.", "structure": {"cell": {"a": 8.109, "c": 13.198}, "sites": [["Y", "4c", 0, 0, 0], ["Y", "16l", 0.1531, 0.6531, 0.14], ["Ga", "8h", 0.3509, 0.8509, 0], ["Bi", "4a", 0, 0, 0.25]], "relaxed_in": "r²SCAN", "starting_structure": "a calculated one from the Alexandria database"}, "values": {"sites": {"Y1": {"Vzz_1e21_V_per_m2": 13.0, "asymmetry": 0.0}, "Y2": {"Vzz_1e21_V_per_m2": -4.63, "asymmetry": 0.31}, "Ga": {"Vzz_1e21_V_per_m2": -4.47, "asymmetry": 0.07, "isotope": "69Ga", "quadrupole_coupling_size_MHz": 18.5, "highest_NQR_line_MHz": 9.25}, "Bi": {"Vzz_1e21_V_per_m2": -11.4, "asymmetry": 0.0, "Vzz_axis": "along c (towards a neighbouring Y)", "isotope": "209Bi", "quadrupole_coupling_size_MHz": 117, "highest_NQR_line_MHz": 19.4}}}, "ground_state": {"method": "r²SCAN", "program": "dft", "energy_above_hull_meV_per_atom": 5, "magnetic_order": "none"}, "notes_on_the_results": {"notes": ["By Löwdin's projections, Bi's p orbital along the axis of Vzz holds 1.31 electrons, and the two across it 1.29 each on average. These counts move charge from anions to cations, so they compare only between sites with like neighbours, and to about 0.03 electron. In our tests an imbalance of under 0.2 electron followed the gradient poorly.", "At Y1, Y2 and Ga, a coarser mesh of k-points may change the gradient by up to a quarter, or by 0.04 × 10²¹ V/m² where it is small."]}, "run_times": {"this_property": ["r²SCAN single point with electric field gradients (16 atoms, 432 k-points, 800 eV cutoff): 40 s on 16 vCPUs (AMD EPYC).", "r²SCAN single point with electric field gradients (16 atoms, 200 k-points, 800 eV cutoff): 1.8 min on 4 vCPUs (AMD EPYC).", "r²SCAN single point (16 atoms, 200 k-points): 39 s on 4 vCPUs (AMD EPYC).", "Together these used 20 vCPU-minutes."]}}